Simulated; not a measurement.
{"formula": "Zr6CoPd2", "space_group": "P-62m", "property": "Bader charges", "method": {"name": "r²SCAN, with Bader's analysis of the density", "program": "our DFT code", "known_error": "In our tests on over 100 crystals, our DFT code's and VASP's mean charges of an element differed by 0.01 e in the median, and by about 0.3 e at most, in perchlorates, where our DFT code's match a calculation with all the electrons."}, "notes": ["Sites are numbered by element in the order of the structure's list, and are given only where an element's atoms differ by 0.05 e or more.", "A Bader charge is not an oxidation state: in a salt it's usually smaller, and in an alloy it also counts how the atoms share the space.", "Our own script averages the atoms' charges, and gives any maximum of the density on a bond between two like atoms of a non-metal or metalloid to those atoms.", "Electrons between the atoms, as in an electride, count as an atom's unless the density has a maximum there.", "The remaining notes are on the crystal's structure and ground state.", "r²SCAN puts the magnetic metals Cr, Fe and Co too low in energy beside many of their compounds, so one that has been made can seem unstable, most of all where that element is among its competing phases."], "structure": {"cell": {"a": 7.808, "c": 3.339}, "sites": [["Zr", "3f", 0.4077, 0, 0], ["Zr", "3g", 0.758, 0, 0.5], ["Co", "1a", 0, 0, 0], ["Pd", "2d", "1/3", "2/3", 0.5]], "relaxed_in": "r²SCAN", "starting_structure": "a calculated one from the Alexandria database"}, "values": {"mean_charges_e": {"Zr": 0.97, "Co": -2.01, "Pd": -1.9}, "charges_of_unlike_sites_e": {"Zr1": 1.05, "Zr2": 0.88}, "mean_basin_volumes_Å3": {"Zr": 17.6, "Co": 19.9, "Pd": 25.6}}, "ground_state": {"method": "r²SCAN", "program": "our DFT code", "energy_above_hull_meV_per_atom": 72, "magnetic_order": "none"}, "run_times": {"this_property": ["Our DFT code, r²SCAN single point with Bader charges (9 atoms, 735 k-points): 36 s on 4 vCPUs (AMD EPYC)."]}}